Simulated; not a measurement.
{"material": "amorphous Si₀.₆Zr₀.₄O₁.₄₅N₀.₃₆ on GaN", "family": "amorphous insulators on GaN and silicon carbide", "design": {"channel": "GaN", "host": "Si", "guest": "Zr", "share": 0.4, "nitrogen": 0.2}, "what": "one cell of amorphous Si₀.₆Zr₀.₄O₁.₄₅N₀.₃₆", "formula": "Zr16N14O59Si24", "method": "Quenched from the melt with the learned potential PET-MAD, which also gave the vibrations, and relaxed with its cell in r²SCAN (our DFT code). The gap with vibrations is from one snapshot, so its difference from the gap at rest is noisy. A gap is at Γ. It passes over one filled level for every 20 anions, and up to as many empty ones that are spread over fewer than ten atoms. The optical permittivity is from r²SCAN in VASP.", "check_against_measurements": {"summary": "Barriers for holes were compared with 18 photoemission values from three groups, mostly of simple oxides on GaN. A change of insulator within one group's values was 0.63 eV off, against 1.03 eV for predicting no change, but among the metal oxides alone it was hardly better than predicting no change. Barriers for electrons failed the same check (1.6 eV off, no better than no change), and oxynitrides, the interface's own dipole and the other properties are unchecked.", "properties": {"barrier for holes": {"bar": "missed, with an error in a change of 0.63 eV, where 0.5 was allowed and predicting no change gives 1.03", "least_change_taken_as_resolved": "0.65 eV"}}, "failed": {"barrier for electrons": "an error in a change of 1.63 eV, against a bar of 0.50 and 1.60 for predicting no change"}}, "known_limit": "Against 12 measured cases on GaN and SiC, ten of this method's conduction edges were within about 0.8 eV, as often high as low. MgO's was about 3 eV too low, and that of an oxide of Al and Ti 1.5 eV too high. So a change in the barrier for electrons between insulators was no better than predicting none.", "caveats": ["By our own rule, a cell is partly crystallised if its cations' strongest Bragg peak is over half a perfect crystal's. Glassy ones have 0.15 to 0.4 of it, and some lie between.", "The hybrid's gaps of these glasses can miss those of real films by about 2 eV either way. Silica's is 9.9 eV against a measured 8.9 (Afanas'ev and Stesmans, 2000), and MgO's barriers on GaN are 2.3 eV for holes and 0.1 for electrons, against a measured 1.2 and 2.8 (Supardan and colleagues, 2019)."], "quench_ps": 13.8, "partly_crystallised": false, "density_g_cm3": 3.591, "optical_permittivity_zz": 3.323, "gap_ev": {"r2scan": 3.536, "hse06": 4.473, "dielectric_dependent_pbe0": 5.679, "dielectric_dependent_pbe0_with_vibrations": 5.581}, "cations": {"Si": {"anions_around": 4.0, "median_bond_angstrom": 1.65}, "Zr": {"anions_around": 6.0, "median_bond_angstrom": 2.13}}, "largest_force_left_ev_angstrom": 0.028, "structure_from_learned_potential": {"lattice_angstrom": [[11.443, 0.0, 0.0], [0.0, 11.443, 0.0], [0.0, 0.0, 11.443]], "sites_fractional": [["O", 0.0424, 0.5983, 0.3974], ["O", 0.7998, 0.5993, 0.9845], ["O", 0.7879, 0.3068, 0.5879], ["Zr", 0.88, 0.7693, 0.9528], ["Si", 0.2542, 0.3415, 0.2874], ["O", 0.3358, 0.6167, 0.6314], ["N", 0.8345, 0.2901, 0.8733], ["Si", 0.0091, 0.7398, 0.7013], ["Si", 0.5538, 0.224, 0.0531], ["N", 0.2468, 0.2459, 0.8952], ["Si", 0.1763, 0.6037, 0.3527], ["O", 0.7255, 0.7637, 0.3482], ["O", 0.8732, 0.7192, 0.6564], ["Si", 0.3311, 0.5772, 0.9882], ["Si", 0.5129, 0.2836, 0.3795], ["Si", 0.9761, 0.3381, 0.8815], ["Zr", 0.1822, 0.0047, 0.6432], ["O", 0.2943, 0.0914, 0.2767], ["Si", 0.9296, 0.5142, 0.415], ["O", 0.4843, 0.2216, 0.5093], ["N", 0.9725, 0.3765, 0.4404], ["O", 0.7961, 0.2282, 0.3733], ["Zr", 0.4763, 0.516, 0.7429], ["Zr", 0.1074, 0.2969, 0.5811], ["O", 0.9583, 0.1797, 0.554], ["N", 0.0626, 0.0906, 0.7853], ["O", 0.2563, 0.6845, 0.4373], ["Si", 0.7058, 0.1182, 0.3593], ["O", 0.8346, 0.4224, 0.0956], ["O", 0.4119, 0.8075, 0.9688], ["O", 0.7365, 0.7879, 0.8179], ["N", 0.0109, 0.4719, 0.9465], ["O", 0.4924, 0.0184, 0.6364], ["O", 0.4437, 0.1923, 0.774], ["O", 0.3043, 0.9695, 0.8043], ["Zr", 0.4542, 0.0413, 0.2315], ["Zr", 0.6644, 0.9701, 0.7216], ["N", 0.6738, 0.1455, 0.7385], ["O", 0.1969, 0.626, 0.9826], ["O", 0.8053, 0.4953, 0.7834], ["N", 0.9602, 0.6521, 0.1132], ["O", 0.1767, 0.2516, 0.3723], ["Si", 0.1285, 0.152, 0.906], ["O", 0.9926, 0.8161, 0.2731], ["O", 0.2253, 0.475, 0.3223], ["O", 0.5948, 0.3731, 0.7211], ["N", 0.0128, 0.696, 0.846], ["O", 0.6462, 0.5742, 0.1963], ["Zr", 0.7063, 0.4256, 0.243], ["Si", 0.3453, 0.7342, 0.5372], ["O", 0.057, 0.0692, 0.2681], ["O", 0.7835, 0.0176, 0.2973], ["Zr", 0.7363, 0.4774, 0.6358], ["O", 0.6292, 0.3255, 0.1195], ["O", 0.1082, 0.8354, 0.0757], ["O", 0.0336, 0.2382, 0.9675], ["O", 0.1017, 0.6634, 0.6248], ["Si", 0.9154, 0.5292, 0.0456], ["Si", 0.5747, 0.241, 0.7799], ["O", 0.4748, 0.739, 0.4754], ["Si", 0.0654, 0.7398, 0.172], ["N", 0.0477, 0.8826, 0.6917], ["O", 0.8452, 0.5358, 0.2972], ["Zr", 0.2531, 0.9034, 0.992], ["N", 0.5772, 0.1687, 0.3075], ["O", 0.1723, 0.052, 0.9975], ["O", 0.3484, 0.9167, 0.1381], ["O", 0.837, 0.5487, 0.5162], ["O", 0.5929, 0.2724, 0.9209], ["O", 0.46, 0.9927, 0.4186], ["O", 0.1756, 0.5265, 0.7848], ["Si", 0.5144, 0.0833, 0.5114], ["Si", 0.1983, 0.5629, 0.6506], ["Si", 0.3163, 0.2562, 0.7598], ["Zr", 0.4665, 0.7743, 0.1321], ["N", 0.5271, 0.8675, 0.7829], ["O", 0.5432, 0.8811, 0.2555], ["Si", 0.8797, 0.2746, 0.48], ["Zr", 0.9286, 0.9629, 0.2169], ["O", 0.603, 0.3925, 0.3865], ["Si", 0.733, 0.7307, 0.6793], ["O", 0.6598, 0.0547, 0.4877], ["Si", 0.298, 0.3086, 0.0243], ["O", 0.8326, 0.8491, 0.1101], ["O", 0.182, 0.4531, 0.5672], ["O", 0.8473, 0.008, 0.7248], ["Si", 0.4064, 0.917, 0.7164], ["Zr", 0.5978, 0.847, 0.4262], ["O", 0.1642, 0.0415, 0.4719], ["Si", 0.0966, 0.5819, 0.8882], ["O", 0.6921, 0.8409, 0.5922], ["N", 0.2345, 0.1937, 0.6532], ["O", 0.6213, 0.7553, 0.0505], ["O", 0.3951, 0.6206, 0.8653], ["O", 0.3592, 0.3912, 0.7344], ["O", 0.5642, 0.0884, 0.0869], ["O", 0.225, 0.3186, 0.1487], ["Zr", 0.7765, 0.6926, 0.2025], ["O", 0.1756, 0.6766, 0.2308], ["O", 0.3916, 0.6195, 0.1081], ["O", 0.5852, 0.5331, 0.8913], ["Si", 0.975, 0.9726, 0.7836], ["Zr", 0.853, 0.1939, 0.7232], ["Si", 0.1724, 0.1056, 0.3459], ["O", 0.0157, 0.3281, 0.7409], ["O", 0.392, 0.3224, 0.3177], ["O", 0.3361, 0.4379, 0.9851], ["Zr", 0.7237, 0.4265, 0.9292], ["O", 0.4139, 0.2403, 0.0692], ["N", 0.3172, 0.8578, 0.6128], ["N", 0.6248, 0.6257, 0.6755], ["O", 0.9343, 0.9278, 0.9111], ["Zr", 0.5604, 0.7251, 0.8887]]}, "structure_after_r2scan": {"lattice_angstrom": [[11.079, -0.342, 0.105], [-0.342, 11.627, 0.273], [0.105, 0.273, 11.771]], "sites_fractional": [["O", 0.041, 0.5804, 0.3693], ["O", 0.7934, 0.5583, 0.0019], ["O", 0.7952, 0.3036, 0.598], ["Zr", 0.845, 0.7558, 0.9815], ["Si", 0.2489, 0.3398, 0.266], ["O", 0.3325, 0.628, 0.623], ["N", 0.8222, 0.2963, 0.8904], ["Si", 0.9989, 0.7458, 0.7095], ["Si", 0.5453, 0.2413, 0.0545], ["N", 0.2336, 0.2589, 0.8924], ["Si", 0.1885, 0.5949, 0.3374], ["O", 0.7883, 0.7858, 0.3584], ["O", 0.8724, 0.7246, 0.6382], ["Si", 0.3335, 0.5865, 0.9643], ["Si", 0.5018, 0.2783, 0.3653], ["Si", 0.97, 0.3393, 0.9043], ["Zr", 0.1669, 0.0149, 0.6393], ["O", 0.2943, 0.0652, 0.2822], ["Si", 0.9576, 0.4819, 0.4459], ["O", 0.4462, 0.2102, 0.4841], ["N", 0.0009, 0.3488, 0.4575], ["O", 0.8165, 0.2081, 0.3946], ["Zr", 0.4775, 0.525, 0.7243], ["Zr", 0.1027, 0.3152, 0.615], ["O", 0.9615, 0.1719, 0.5912], ["N", 0.0298, 0.0963, 0.8108], ["O", 0.2564, 0.6795, 0.4243], ["Si", 0.7001, 0.1209, 0.3814], ["O", 0.8754, 0.4263, 0.166], ["O", 0.4301, 0.8322, 0.9504], ["O", 0.7237, 0.776, 0.7911], ["N", 0.0098, 0.4698, 0.9602], ["O", 0.4576, 0.0338, 0.6316], ["O", 0.4326, 0.1965, 0.7773], ["O", 0.2898, 0.9563, 0.789], ["Zr", 0.4594, 0.0297, 0.2348], ["Zr", 0.6522, 0.9826, 0.6919], ["N", 0.6646, 0.1451, 0.7535], ["O", 0.196, 0.626, 0.9719], ["O", 0.8084, 0.5068, 0.7791], ["N", 0.9634, 0.6508, 0.1129], ["O", 0.1677, 0.2353, 0.3303], ["Si", 0.1137, 0.1551, 0.9171], ["O", 0.016, 0.7904, 0.2667], ["O", 0.2314, 0.4661, 0.3195], ["O", 0.5999, 0.3767, 0.7276], ["N", 0.9909, 0.6912, 0.8485], ["O", 0.7053, 0.5972, 0.2189], ["Zr", 0.7069, 0.4303, 0.242], ["Si", 0.3406, 0.7406, 0.5232], ["O", 0.0429, 0.0378, 0.2798], ["O", 0.745, 0.9999, 0.338], ["Zr", 0.7569, 0.479, 0.6318], ["O", 0.6243, 0.3496, 0.1089], ["O", 0.1394, 0.8263, 0.0606], ["O", 0.0242, 0.2362, 0.9854], ["O", 0.1016, 0.6866, 0.6323], ["Si", 0.9189, 0.5176, 0.0646], ["Si", 0.5699, 0.2432, 0.7857], ["O", 0.4776, 0.7479, 0.4672], ["Si", 0.0864, 0.7348, 0.1566], ["N", 0.0334, 0.8921, 0.7045], ["O", 0.8295, 0.4993, 0.3748], ["Zr", 0.2696, 0.9203, 0.9781], ["N", 0.5843, 0.1736, 0.3109], ["O", 0.1769, 0.0561, 0.9931], ["O", 0.3731, 0.9225, 0.1217], ["O", 0.919, 0.5254, 0.567], ["O", 0.5815, 0.2793, 0.9205], ["O", 0.4827, 0.9809, 0.4149], ["O", 0.1618, 0.5358, 0.7823], ["Si", 0.4954, 0.083, 0.5055], ["Si", 0.1873, 0.5808, 0.6521], ["Si", 0.3084, 0.2615, 0.7613], ["Zr", 0.4928, 0.7883, 0.1049], ["N", 0.516, 0.8612, 0.7433], ["O", 0.5528, 0.8683, 0.2464], ["Si", 0.8896, 0.2557, 0.5025], ["Zr", 0.9002, 0.9258, 0.2631], ["O", 0.5935, 0.3899, 0.3792], ["Si", 0.7288, 0.7346, 0.6574], ["O", 0.6475, 0.0863, 0.5169], ["Si", 0.2915, 0.3239, 0.0115], ["O", 0.8466, 0.8516, 0.129], ["O", 0.1662, 0.4764, 0.5699], ["O", 0.8296, 0.0064, 0.7343], ["Si", 0.3872, 0.9108, 0.6949], ["Zr", 0.6179, 0.8449, 0.4084], ["O", 0.1569, 0.048, 0.4732], ["Si", 0.084, 0.587, 0.8861], ["O", 0.6941, 0.8486, 0.573], ["N", 0.2217, 0.1959, 0.6624], ["O", 0.6478, 0.7693, 0.011], ["O", 0.3885, 0.6359, 0.8385], ["O", 0.3524, 0.3945, 0.7192], ["O", 0.5581, 0.11, 0.0971], ["O", 0.2174, 0.3435, 0.1306], ["Zr", 0.8621, 0.6567, 0.2816], ["O", 0.1938, 0.6643, 0.2142], ["O", 0.4151, 0.6351, 0.0678], ["O", 0.5804, 0.5518, 0.8646], ["Si", 0.9552, 0.9676, 0.7969], ["Zr", 0.8517, 0.1922, 0.7513], ["Si", 0.1646, 0.0934, 0.34], ["O", 0.0126, 0.3322, 0.7661], ["O", 0.3906, 0.3163, 0.2878], ["O", 0.345, 0.4496, 0.9638], ["Zr", 0.7092, 0.4345, 0.907], ["O", 0.4014, 0.2523, 0.0603], ["N", 0.3008, 0.8589, 0.5907], ["N", 0.634, 0.6148, 0.6355], ["O", 0.9073, 0.9018, 0.9136], ["Zr", 0.5537, 0.7366, 0.8645]]}, "run_times": ["r²SCAN and HSE06 on the channel's crystal in our DFT code (4 atoms): 11 s on 16 vCPUs (Intel Xeon).", "melt, quench and vibrations of the glass with PET-MAD, 6 runs (113 atoms): 2,945 to 4,755 s each on 4 vCPUs (AMD EPYC).", "r²SCAN relaxation of the glass in our DFT code, 6 runs (113 atoms): 124 to 334 s each on 16 vCPUs (AMD EPYC, Intel Xeon).", "levels of the glass in our DFT code, once with HSE06 and twice with dielectric-dependent PBE0, 6 runs (113 atoms): 223 to 421 s each on 16 vCPUs (AMD EPYC, Intel Xeon).", "melt and quench of the insulator on the channel with PET-MAD, 10 runs (289 atoms): 1,328 to 1,519 s each on 16 vCPUs (AMD EPYC).", "r²SCAN relaxation of the stack in our DFT code, 10 runs (379 atoms): 303 to 977 s each on 16 vCPUs (AMD EPYC, Intel Xeon)."]}